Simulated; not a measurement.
{"formula": "WB2", "space_group": "P6_3/mmc", "property": "relaxed structure and ground state", "method": {"name": "BEEF-vdW", "program": "VASP 6.6.1", "in_general": "The crystal is relaxed with density functional theory in VASP, a plane-wave PAW code, using BEEF-vdW, a nonlocal van der Waals functional that was trained on molecules, solids and surfaces, with spin. DFT starts from a learned potential's guess (PET-MAD or PET-OMat) where that lies near the starting structure, and from the starting structure too where the guess goes far. A few collinear magnetic orders are tried wherever a moment survives, and the relaxation keeps the starting symmetry unless such an order lowers it. All this is at 0 K, for perfectly ordered crystals, without zero-point energy, spin–orbit coupling or a Hubbard U. VASP gives the energies, forces and stresses, and our own optimiser moves the atoms and the cell, with the stress corrected for the finite cutoff.", "caveats": ["This compound was long called W₂B₅, but is now known to be W₂B₄."]}, "values": {"volume_Å3_per_atom": 9.24, "density_g_per_cm3": 12.31, "formation_energy_eV_per_atom": -0.328, "band_gap_eV": 0.0, "magnetic_order": "none"}, "structure": {"cell": {"a": 3.016, "c": 14.07}, "sites": [["W", "4f", "1/3", "2/3", 0.635], ["B", "2b", 0, 0, 0.25], ["B", "2c", "1/3", "2/3", 0.25], ["B", "4f", "1/3", "2/3", 0.023]], "relaxed_in": "BEEF-vdW", "starting_structure": "a calculated one from the Materials Project", "before_relaxation": {"space_group": "P6_3/mmc", "cell": {"a": 3.015, "c": 13.957}, "sites": [["W", "4f", "1/3", "2/3", 0.6356], ["B", "2b", 0, 0, 0.25], ["B", "2c", "1/3", "2/3", 0.25], ["B", "4f", "1/3", "2/3", 0.0233]]}}, "measured": ["Measured at an unlisted temperature: a = 2.983 Å and c = 13.879 Å (Arkiv foer Kemi 30, 115, 1969; COD 1510852). The relaxed volume is 3.6% larger. In the measured cell, the relaxed fractional coordinates put every atom within 0.04 Å of its measured place."], "notes_on_the_results": {"notes": ["Relaxed WB₂: space group P6_3/mmc, 12 atoms in the primitive cell, 9.24 Å³ per atom, 12.31 g/cm³", "Neighbours: W has 10 B (1 at 2.22, 3 at 2.35 and 6 at 2.38 Å) and 7 W (6 at 3.02 and 1 at 3.23 Å). B1 has 3 B at 1.74 Å and 6 W at 2.38 Å. B2 has 3 B at 1.74 Å and 6 W at 2.38 Å. B3 has 3 B at 1.86 Å and 4 W (1 at 2.22 and 3 at 2.35 Å).", "Formation energy: −0.328 eV per atom, from bcc W (space group Im-3m) and α-rhombohedral B (space group R-3m).", "Magnetism: no moments. No lower state came from starting with parallel spins.", "Band gap (BEEF-vdW): none, so it is a metal. The density of states at the Fermi level, averaged over about 0.1 eV, is 0.25 per eV per atom."]}, "run_times": {"this_calculation": ["The learned potential PET-MAD, first guess at the structure, which DFT may not use (12 atoms): 14 s on 4 vCPUs (Intel Xeon).", "VASP, BEEF-vdW single point, 4 runs (12 atoms): from 31 s (72 k-points, spin-polarised, light settings) to 79 s (507 k-points) on 16 vCPUs, summing to 3.8 min.", "The learned potential PET-OMat, finite-difference Hessian to precondition DFT's relaxation (12 atoms): 12 s on 4 vCPUs (Intel Xeon).", "VASP, BEEF-vdW relaxation (12 atoms, 300 k-points, 4 steps): 4.3 min on 16 vCPUs (AMD EPYC).", "VASP, BEEF-vdW single point with band energies (12 atoms, 507 k-points, bands at 114 k-points): 2.3 min on 16 vCPUs (AMD EPYC).", "Together these used 2.8 vCPU-hours."]}}